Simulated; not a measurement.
{"film": "amorphous InGaZnO₄", "defect": "an oxygen vacancy", "method": "Plane-wave PAW DFT in VASP 6.6.1, with the potentials In_d, Ga_d_GW, Zn, O and H, at 450 eV, in a periodic amorphous cell of about 72 metal atoms, made self-consistent at the one k-point (¼, ¼, ¼). Each run begins with a rough one in PBEsol, which in a charged cell gives a BRMIX warning, as it starts from neutral atoms. Every run is a single point at a structure that r²SCAN relaxed in our DFT code, in a cell that a learned potential had quenched. A defect's structure is a minimum from a search about one site. It needn't be the lowest there, nor its charge the stable one. The cell has one defect for about 100 O, and a uniform background cancels any charge. Its O are matched to the perfect film's by the least movement, which also names any vacant site, and a distance from the defect is from the nearest of that site and its H. r²SCAN and LAK are meta-GGAs, and HSE06 is a screened hybrid. A shift is a core electron's binding energy, as XPS sees it, less its element's mean in the perfect cell. An initial-state shift has no hole, and is that of the depth of r²SCAN's 1s level, for the metals too. A shift with the hole comes from the cost in total energy of taking an electron from one atom's O 1s, In 3d, Ga 2p or Zn 2p shell and out of the cell, while the valence electrons relax, without spin, and the atoms and the other core electrons are held. That cost less the 1s level's depth is set against its mean over eight O, or two atoms of that metal, drawn at random from the perfect cell, and the difference is added to the initial-state shift. A defect's cell is aligned with the perfect one on the levels of the half of the atoms that lie furthest from the defect. The atoms described are any hydroxyl's O, the nearest metal to any H on metal and, where electrons are trapped, the nearby metal or pair of metals whose spheres gain most s electrons in r²SCAN. Beside an H, those must also match the metals that hold the electrons in our DFT code. If that leaves no O or no metal, the most changed one is added, which is that within 4 Å whose 1s level the defect moves most, up or down. In, Ga and Zn count as bonded to O within 2.65, 2.35 and 2.5 Å, and to H within 2.45, 2.2 and 2.25, and H to O within 1.3.", "film's_making": "The film is modelled by 8 cubic, periodic and stoichiometric cells of 168 atoms, with no surface and no hydrogen of their own. A learned potential cooled each from a melt, at 10 K/ps from 1,900 to 700 K, at no pressure. r²SCAN relaxed the cells to zero pressure, though a cube keeps a shear stress of about 1 GPa, and aged them: it put a vacancy (neutral, and +2) or a proton at each O, or a hydride beside each metal atom, relaxed, undid that and relaxed again, and kept any form that was over 0.04 eV lower with no O–O or metal–metal bond. A wider search can still find lower ones. A sputtered or ALD film isn't made so, and its structure may differ.", "known_errors": "An initial-state shift can have the wrong sign beside a defect: in our first 450 or so defects, r²SCAN's hole added 0.4 to 1.0 eV at a hydroxyl, and took 0.3 to 1.0 eV from a metal with trapped electrons, 0.2 ± 0.1 from a hydride's metal and 0.1 ± 0.2 from an O beside a vacancy. Beside a charged defect that was alone, with no free carriers, the shifts would be roughly 0.2 eV higher for each positive charge and lower for each negative one, which can be 100% of them, and that isn't added. The few drawn atoms leave the zero of the shifts with a hole unsure by about 0.04 eV, or 8% of a shift of 0.5 eV. In five defects' cells, a cutoff of 600 eV or four k-points moved r²SCAN's shifts by at most 0.01 eV, or 2% of their mean size. Between gases, such shifts were within about 5% of those of PySCF with all electrons, though each metal had only two or three gases. No larger cell was tried, and no second code has repeated a film.", "lab_check": "Against hydroxyls' measured O 1s shifts in eight crystalline hydroxides and oxyhydroxides, r²SCAN's were 14% (0.16 eV) off on average, mostly too small, which passes our bar of 25%. LAK's and HSE06's were 12% off. In amorphous InGaZnO₄, ZnGa₂O₄ and ZnAl₂O₄, seven separations of O 1s from a metal's line, less the same in that metal's own oxide, were 92% (0.23 eV) off in r²SCAN, which misses that bar, though the sources themselves scatter by 0.1 to 0.3 eV. The shifts of metal–metal bonds in GaSe and InSe had the right sign and were 33% too small, but are too few for a test. No shift at a vacancy or a hydride was checked.", "series": "XPS shifts: oxygen vacancies in amorphous InGaZnO₄", "cell": {"name": "cell 2, site 134", "atoms_with_no_defect": "In24 Ga24 Zn24 O96", "side_Å": 12.93, "film's_density_g/cm³": 5.84}, "charge": "+2", "metals_about_the_vacant_site_in_the_perfect_film": "In3Zn", "atoms_within_4_Å_of_the_defect_or_described_below,_by_their_numbers_in_this_cell,_xyz_in_Å": "the vacant site: 0.00 0.00 0.00; O 106: 0.25 0.49 -1.54; In 0: -1.32 -1.24 -1.05; Zn 54: 1.77 -0.66 -1.22; In 16: 0.05 2.34 -0.54; O 88: 0.94 1.78 1.36; O 80: 0.62 -2.27 -0.74; O 151: -2.57 -0.24 0.32; In 9: 0.80 0.18 2.76; O 133: 1.75 -1.39 1.93; Ga 45: 0.71 -2.69 1.09; O 96: -1.94 2.04 -1.20; O 90: -1.09 -2.50 1.42; O 156: -1.25 0.31 2.89; O 161: 3.23 0.27 -0.47; Zn 70: -0.43 0.87 -3.37; O 81: -1.75 -0.67 -3.11; In 22: 3.03 1.84 0.93; In 14: -2.56 -1.21 2.37; Ga 46: -3.53 1.02 -0.64; O 144: 2.42 3.00 -0.96", "about_this_form": ["A wider search in r²SCAN has since found a lower form at this site and charge."], "atoms": [{"line": "O 1s of atom 144", "is": "the most changed O within 4 Å", "neighbours_(and_how_many_O_each_metal_has)": "Ga at 1.89 Å (4 O), Zn at 1.95 Å (4 O), In at 2.30 Å (6 O), In at 2.50 Å (5 O)", "from_the_defect_Å": 3.98, "in_the_perfect_film": "Ga at 1.83 Å (4 O), Zn at 1.87 Å (4 O), In at 2.18 Å (6 O)", "moved_from_there_Å": 0.48, "initial-state_shift_in_r²SCAN_eV": 0.31, "of_which_the_change_from_the_perfect_film_eV": 0.89, "shift_with_the_hole_eV": {"r²SCAN": 0.24, "LAK": 0.25, "HSE06": 0.26}}, {"line": "In 3d of atom 16", "is": "the most changed metal within 4 Å", "neighbours": "O at 2.09, 2.10, 2.12, 2.17 and 2.50 Å; nearest metal In at 3.18 Å", "from_the_defect_Å": 2.4, "in_the_perfect_film": "O at 2.10, 2.10, 2.13, 2.15 and 2.20 Å; nearest metal In at 3.24 Å", "moved_from_there_Å": 0.35, "initial-state_shift_in_r²SCAN_eV": 0.58, "of_which_the_change_from_the_perfect_film_eV": 0.57, "shift_with_the_hole_eV": {"r²SCAN": 0.48, "LAK": 0.5, "HSE06": 0.54}}], "other_atoms_within_4_Å": {"columns": "the atom (and its neighbours), its distance from the defect in Å, its initial-state shift in r²SCAN, and the change in that from the perfect film, in eV", "rows": ["O 106 (In2Zn2, was InGaZn) 1.63 0.29 0.51", "In 0 (5 O, was 6 O) 2.10 0.29 0.38", "Zn 54 (4 O) 2.25 -0.07 -0.05", "O 88 (In4) 2.43 0.53 0.24", "O 80 (InGaZn2) 2.47 0.64 0.55", "O 151 (In2Ga) 2.60 -0.22 0.18", "In 9 (5 O) 2.88 0.51 0.23", "O 133 (InGaZn) 2.95 0.23 0.21", "Ga 45 (4 O) 2.98 0.02 0.05", "O 96 (InGa2) 3.06 -0.12 -0.24", "O 90 (In2Ga, was In3Ga) 3.08 -0.03 -0.14", "O 156 (In3) 3.17 -0.22 -0.12", "O 161 (InGaZn) 3.28 -0.09 0.30", "Zn 70 (4 O) 3.50 0.54 0.14", "O 81 (In2GaZn) 3.63 0.35 -0.13", "In 22 (6 O) 3.67 0.33 0.44", "In 14 (6 O) 3.70 0.01 -0.02", "Ga 46 (5 O) 3.73 0.19 0.07"]}, "initial-state_shifts_in_r²SCAN_of_the_cell's_95_O": {"mean_change_from_the_perfect_film_of_the_11_within_4_Å_eV": 0.2, "greatest_eV": {"here": 0.82, "at_the_same_sites_in_the_perfect_film": 0.64}, "number_over_+0.8_eV": {"here": 1, "at_the_same_sites_in_the_perfect_film": 0}}, "rough_addition_to_the_shifts_beside_the_defect_if_it_were_alone,_with_no_background_or_free_carriers,_as_a_point_charge_in_the_film's_calculated_static_permittivity_eV": 0.4, "mean_seconds_for_one_hole_on_16_vCPUs,_with_the_last_two_starting_from_r²SCAN's_orbitals": {"the start in PBEsol": 288, "r²SCAN": 464, "LAK": 514, "HSE06": 2655}, "run_times": ["r²SCAN ground state, with core levels and field gradients, in VASP, 2 runs (167 to 168 atoms): 516 to 1,333 s each on 16 vCPUs (AMD EPYC).", "single points with a core hole in r²SCAN, then LAK, then HSE06, in VASP, 2 runs (167 atoms): 3,107 to 4,739 s each on 16 vCPUs (AMD EPYC, Intel Xeon).", "LAK ground state, with core levels and field gradients, in VASP (167 atoms): 954 s on 16 vCPUs (Intel Xeon).", "HSE06 ground state, with core levels and field gradients, in VASP (167 atoms): 4,344 s on 16 vCPUs (AMD EPYC)."]}